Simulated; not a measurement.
{"formula": "Li2TeCl6", "space_group": "P-31m", "property": "relaxed structure and formation energy", "method": {"name": "r²SCAN+rVV10", "program": "dft", "known_error": "On layered crystals in our tests, it missed measured formation enthalpies by 0.08 eV per atom and volumes by 1.9% on average. Its competing phases and elements may have used any of our builds. Put on one zero, their energies agreed within 0.13 meV per atom in nine of ten, but about one magnetic run in fifty ended in another state."}, "notes": ["A learned potential took the relaxation's first steps, and DFT finished it. No distortion of lower symmetry was looked for, except any that an order of spins or orbitals brings, so the crystal may be unstable against one.", "The values with spin–orbit coupling rest on a further run, with no atom moved. All the others leave it out.", "The hull is built from a list of measured and predicted phases of these elements, in the same method. Most of those were relaxed by a learned potential and then loosely by DFT, which in a few left the potential's cell as it was.", "The formation energy is relative to bcc Li, trigonal Te and Cl₂ molecules.", "The gap of a halide in r²SCAN+rVV10 is typically 25 to 35% too narrow, by our tests.", "With spin–orbit coupling a gap in r²SCAN+rVV10 is usually too narrow, so it needn't be nearer the real one than the gap without."], "values": {"formation_energy_eV_per_atom": -1.382, "energy_above_hull_meV_per_atom": 9, "cohesive_energy_eV_per_atom": 2.89, "band_gap_eV": 2.91, "gap_is_direct": true, "least_direct_gap_eV": 2.91, "density_g_per_cm3": 2.84, "volume_Å3_per_atom": 23.01, "magnetic_order": "none", "formation_energy_with_spin_orbit_eV_per_atom": -1.375, "band_gap_with_spin_orbit_eV": 2.61, "least_direct_gap_with_spin_orbit_eV": 2.61, "dimensions_of_bonding": 2, "is_polar": false, "nearest_neighbours_Å": {"Li–Cl": 2.56, "Te–Cl": 2.56}, "neighbours": {"Li": "6 Cl at 2.56 Å [LiCl₆ octahedron]", "Te": "6 Cl at 2.56 Å [TeCl₆ octahedron]", "Cl": "2 Li at 2.56 Å and 1 Te at 2.56 Å"}, "shortest_distances_of_other_pairs_Å": {"Li–Li": 3.68}, "lowest_mixture_of_other_formulas": [{"formula": "TeCl4", "space_group": "C2/c", "share_of_atoms": 0.556, "formation_energy_eV_per_atom": -0.803, "structure_is_from": "the Materials Project"}, {"formula": "LiCl", "space_group": "Fm-3m", "share_of_atoms": 0.444, "formation_energy_eV_per_atom": -2.126, "structure_is_from": "the Materials Project"}], "energy_above_that_mixture_meV_per_atom": 9}, "structure": {"cell": {"a": 6.38, "c": 5.874}, "sites": [["Li", "2c", "1/3", "2/3", 0], ["Te", "1a", 0, 0, 0], ["Cl", "6k", 0.3335, 0, 0.2415]], "relaxed_in": "r²SCAN+rVV10", "before_relaxation": {"source": "a calculated one, made by putting other elements into a structure from the Materials Project or the Crystallography Open Database and relaxing it with the learned potential PET-OMat", "space_group": "P-31m", "cell": {"a": 6.523, "c": 6.42}, "sites": [["Li", "2c", "1/3", "2/3", 0], ["Te", "1a", 0, 0, 0], ["Cl", "6k", 0.3296, 0, 0.2203]]}}, "notes_on_the_results": {"notes": ["Through its 6 Cl, Li shares edges with 3 Li and 3 Te. Through its 6 Cl, Te shares edges with 6 Li.", "The strongest bonds, judged by their lengths, form layers, and the shortest contact between those is Cl–Cl at 3.71 Å.", "Another structure of this formula, one built by analogy with a form of K₂TeCl₆, in space group Fm-3m, lies 271 meV per atom above the crystal.", "No moments survive from a start with parallel spins.", "The band gap is direct, at A."]}, "run_times": {"relaxation_and_ground_state": ["r²SCAN+rVV10 single point, 2 runs (9 atoms): 4 s (36 k-points) and 5 s (4×4×4 k-mesh, spin-polarised) on 4 vCPUs.", "r²SCAN+rVV10 relaxation, 3 runs (9 atoms): from 7 s (4×4×4 k-mesh, 2 steps) to 19 s (4×4×4 k-mesh, 7 steps) on 4 vCPUs, summing to 34 s.", "r²SCAN+rVV10 single point with band energies, 2 runs (9 atoms, 4×4×4 k-mesh): 5 s (bands at 10 k-points) and 10 s (bands at 63 k-points) on 4 vCPUs.", "r²SCAN+rVV10+SOC single point with band energies (9 atoms, 36 k-points, bands at 9 k-points): 8 s on 4 vCPUs (AMD EPYC 9R45).", "r²SCAN+rVV10+SOC single point with band energies (9 atoms, 36 k-points, with a search for the band edges over many further k-points): 3 s on one H100 GPU.", "Together these used 4.4 vCPU-minutes and 3 s of an H100."]}}